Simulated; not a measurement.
{"formula": "C6H6CuN5", "space_group": "Pmmn", "property": "band gap under pressure", "method": {"name": "r²SCAN+rVV10, from cells of slightly less and more volume with the shape and atoms relaxed, at 0 K", "program": "dft", "known_error": "In our tests of r²SCAN on nine mostly stiff crystals without moments, the gap's dE/d ln V was on average 1.0 eV from the measured one and its dE/dP 7 meV per GPa, though a soft crystal's error per GPa can be many times that."}, "notes": ["Its molecules, chains or layers are only weakly bound to one another, so the modulus, and any slope per GPa, is rough.", "The remaining notes are on the crystal's structure and ground state.", "The gap in r²SCAN+rVV10 is typically 20 to 30% too narrow, by our tests."], "caution": "Some of these results are doubtful; see the notes after them.", "values": {"gap_slope_with_pressure_meV_per_GPa": -29.4, "gap_slope_with_log_volume_eV": 0.41, "least_direct_gap_slope_with_log_volume_eV": 0.41, "hydrostatic_bulk_modulus_GPa": 14.0}, "structure": {"origin_choice": 2, "cell": {"a": 7.444, "b": 10.168, "c": 5.455}, "sites": [["Cu", "2a", 0.25, 0.25, 0.1265], ["C", "4e", 0.25, 0.0363, 0.526], ["C", "4e", 0.25, 0.5452, 0.7416], ["C", "4f", 0.5994, 0.25, 0.8174], ["N", "2b", 0.25, 0.75, 0.3016], ["N", "4e", 0.25, 0.1029, 0.3545], ["N", "4f", 0.041, 0.25, 0.913], ["H", "4e", 0.25, 0.0177, 0.9043], ["H", "8g", 0.1303, 0.6073, 0.7431]], "relaxed_in": "r²SCAN+rVV10", "starting_structure": "a measured one from the Crystallography Open Database"}, "ground_state": {"method": "r²SCAN+rVV10", "program": "dft", "energy_above_hull_meV_per_atom": 281, "band_gap_eV": 3.47, "magnetic_order": "none"}, "notes_on_the_results": {"notes": ["With 2% less and more volume (steps of 0.02 in ln V), and the shape and atoms relaxed, the pressure changes by +0.30 and −0.26 GPa, which is a bulk modulus of 14.0 GPa. Each 1% of volume changes a by 0.29%, b by 0.43% and c by 0.28%.", "The r²SCAN+rVV10 gap changes by −8 meV when squeezed and by +9 meV when stretched, so dE/d ln V is 0.41 eV and dE/dP is −29.4 meV per GPa.", "The gap stays direct, so the least direct gap has nearly the same slope.", "In this method a strain lowers the structure's energy, so it is mechanically unstable, and these results are for it with its symmetry kept.", "A slope of under 1 eV in the volume is within the method's error, so even its sign is unsure.", "The remaining notes are on the crystal's structure and ground state.", "Its volume ends 6% smaller than in the measured structure from which it began. The calculation leaves out thermal and zero-point expansion."]}, "run_times": {"this_property": ["r²SCAN+rVV10 relaxation in a fixed cell, 8 runs (36 atoms, 96 k-points): from 11 s (1 step) to 33 s (7 steps) on 16 vCPUs (AMD EPYC), summing to 2.8 min.", "r²SCAN+rVV10 single point with band energies, 3 runs (36 atoms, bands at 28 k-points): from 9 s (45 k-points) to 10 s (24 k-points) on 16 vCPUs (AMD EPYC), summing to 28 s.", "Together these used 53 vCPU-minutes."]}}